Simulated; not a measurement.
{"formula": "Gd2O3", "space_group": "Ia-3", "property": "a lanthanide's 4f levels, the gap with them, and whether a valence holds", "method": {"name": "r²SCAN+U on the 4f shell, starting from the crystal as relaxed in r²SCAN", "program": "our DFT code", "settings": {"U": 5, "valence": 3}, "run_in": "r²SCAN+U, with Gd³⁺ and U = 5 eV", "in_general": "The crystal is recalculated, unmoved, with U on the 4f electrons, their spins usually parallel, without spin–orbit coupling or multiplets. Gaps are mostly too narrow: at U = 5 eV, EuO gets 0.3 eV in its measured cell, against 0.9 measured (Steeneken, arXiv:1203.6771), and less if relaxed without U. Trivalent ions' 4f levels lie too low against anions' states (empty ones by 1.5–2.5 eV in four oxides), widening Ce³⁺'s gaps. Our DFT code or VASP gives the states and their weights on the 4f shell, and our own scripts steer the shell to its valence and read the levels from those weights.", "caveats": ["This method tends to put a trivalent ion's 4f levels too low against an anion's states. At U = 5 eV, measured gaps put that error at 1.5 to 2.5 eV for the empty levels of four oxides. Filled levels seem at least as far off, and the error may be different beside other anions.", "The U of 5 eV was chosen here among published values, partly by the measured gaps of the lanthanides' sesquioxides, which may have included this crystal."]}, "structure": {"cell": {"a": 10.801}, "sites": [["Gd", "8a", 0, 0, 0], ["Gd", "24d", 0.2813, 0, 0.25], ["O", "48e", 0.0993, 0.1408, 0.6292]], "relaxed_in": "r²SCAN", "starting_structure": "a measured one from the Crystallography Open Database"}, "values": {"band_gap_with_the_4f_electrons_by_r²SCAN+U_in_eV": 4.0, "position_of_the_highest_filled_4f_level_by_r²SCAN+U_in_eV": -4.6, "position_of_the_lowest_empty_4f_level_by_r²SCAN+U_in_eV": 7.2, "whether_the_4f_shell_keeps_its_valence_in_r²SCAN+U": true}, "notes_on_the_results": {"notes": ["4f levels: our DFT code calculated the crystal again in r²SCAN+U, with U − J = 5 eV on Gd's 4f electrons, which are in the valence, without spin–orbit coupling and without moving an atom. It started Gd as Gd³⁺, 4f⁷, with all 4f spins parallel.", "The shell keeps that count. Its empty orbitals take 0.04 electrons more, by mixing with the neighbours' states.", "The highest filled 4f level is centred 4.6 eV below the top of the filled states that are less than half 4f, and the lowest empty one 7.2 eV above that top. This method tends to put a trivalent ion's 4f levels too low against an anion's states. At U = 5 eV, measured gaps put that error at 1.5 to 2.5 eV for the empty levels of four oxides. Filled levels seem at least as far off, and the error may be different beside other anions.", "Band gap with the 4f electrons: 4.00 eV, from states that are 4% 4f to states that are 0% 4f.", "The spin moment on Gd is 6.89 μB, and the net spin moment 14.00 μB per formula unit."]}, "run_times": {"this_calculation": ["Our DFT code, r²SCAN+U ground state and band edges (40 atoms, 3×3×3 k-mesh, spin-polarised): 2.1 min on 32 vCPUs (AMD EPYC)."]}}